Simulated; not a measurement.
{"formula": "Rh3CuAl4", "space_group": "Pmmm", "property": "relaxed structure and formation energy", "method": {"name": "r²SCAN", "program": "dft", "known_error": "On alloys and other crystals with few anions or none in our tests, it missed measured formation enthalpies by 0.05 eV per atom and volumes by 1.5% on average. Its competing phases and elements may have used any of our builds. Put on one zero, their energies agreed within 0.13 meV per atom in nine of ten, but about one magnetic run in fifty ended in another state."}, "notes": ["A learned potential took the relaxation's first steps, and DFT finished it. No distortion of lower symmetry was looked for, except any that an order of spins or orbitals brings, so the crystal may be unstable against one.", "The hull is built from a list of measured and predicted phases of these elements, in the same method. Most of those were relaxed by a learned potential and then loosely by DFT, which in a few left the potential's cell as it was.", "In our tests the cohesive energies of 22 transition metals missed by 0.4 eV per atom on average, and a compound carries its elements' errors in proportion.", "The states at the Fermi level are averaged over about 0.1 eV.", "A label such as Rh1 counts that element's sites, in the structure's order.", "The formation energy is relative to fcc Rh, fcc Cu and fcc Al.", "Our list of phases has no other structure of this formula, so none was compared."], "values": {"formation_energy_eV_per_atom": -0.92, "energy_above_hull_meV_per_atom": 40, "cohesive_energy_eV_per_atom": 5.24, "band_gap_eV": 0.0, "states_at_fermi_level_per_eV_per_atom": 0.38, "unenhanced_sommerfeld_coefficient_mJ_per_K2_per_mol_of_atoms": 0.91, "density_g_per_cm3": 7.56, "volume_Å3_per_atom": 13.18, "magnetic_order": "none", "dimensions_of_bonding": 3, "is_polar": false, "nearest_neighbours_Å": {"Cu–Al": 2.57, "Rh–Al": 2.57}, "neighbours": {"Rh1": "8 Al (4 at 2.57 and 4 at 2.59 Å) and 6 Rh (2 at 2.95 and 4 at 2.99 Å)", "Rh2": "8 Al (4 at 2.57 and 4 at 2.58 Å), 4 Rh (2 at 2.95 and 2 at 2.99 Å) and 2 Cu at 2.99 Å", "Cu": "8 Al (4 at 2.57 and 4 at 2.58 Å), 2 Cu at 2.95 Å and 4 Rh at 2.99 Å", "Al1": "8 Rh (4 at 2.57 and 4 at 2.58 Å) and 6 Al (2 at 2.95 and 4 at 2.99 Å)", "Al2": "4 Cu at 2.57 Å, 4 Rh at 2.58 Å and 6 Al (2 at 2.95 and 4 at 2.99 Å)", "Al3": "6 Rh (4 at 2.57 and 2 at 2.59 Å), 2 Cu at 2.58 Å and 6 Al (2 at 2.95 and 4 at 2.99 Å)"}, "lowest_mixture_of_other_formulas": [{"formula": "RhAl", "space_group": "Pm-3m", "share_of_atoms": 0.5, "formation_energy_eV_per_atom": -1.167, "structure_is_from": "the Materials Project"}, {"formula": "RhCuAl2", "space_group": "Cmme", "share_of_atoms": 0.5, "formation_energy_eV_per_atom": -0.754, "structure_is_by_analogy": true}], "energy_above_that_mixture_meV_per_atom": 40}, "structure": {"cell": {"a": 2.948, "b": 4.22, "c": 8.478}, "sites": [["Rh", "1a", 0, 0, 0], ["Rh", "2r", 0, 0.5, 0.2501], ["Cu", "1c", 0, 0, 0.5], ["Al", "1f", 0.5, 0.5, 0], ["Al", "1h", 0.5, 0.5, 0.5], ["Al", "2s", 0.5, 0, 0.2507]], "relaxed_in": "r²SCAN", "before_relaxation": {"source": "a calculated one from the Alexandria database", "space_group": "Pmmm", "cell": {"a": 2.979, "b": 4.259, "c": 8.556}, "sites": [["Rh", "1a", 0, 0, 0], ["Rh", "2r", 0, 0.5, 0.2505], ["Cu", "1c", 0, 0, 0.5], ["Al", "1f", 0.5, 0.5, 0], ["Al", "1h", 0.5, 0.5, 0.5], ["Al", "2s", 0.5, 0, 0.2508]]}}, "notes_on_the_results": {"notes": ["No lower state came from starting with parallel or opposed spins."]}, "run_times": {"relaxation_and_ground_state": ["The learned potential PET-MAD, first guess at the structure, which DFT may not use (8 atoms): 11 s on 4 vCPUs (AMD EPYC).", "r²SCAN single point, 9 runs (8 atoms): from 7 s (288 k-points, light settings) to 17 s (288 k-points, spin-polarised, light settings) on 4 vCPUs (AMD EPYC), summing to 1.8 min.", "r²SCAN single point, 4 runs (16 atoms, spin-polarised, light settings): from 8 s (168 k-points) to 10 s (144 k-points) on 16 vCPUs, summing to 36 s.", "r²SCAN relaxation, 2 runs (8 atoms): 9 s (378 k-points, 6 steps) and 12 s (840 k-points, 4 steps) on 16 vCPUs (AMD EPYC).", "r²SCAN single point with band energies (8 atoms, 420 k-points, bands at 366 k-points): 9 s on 16 vCPUs (AMD EPYC).", "Together these used 26 vCPU-minutes."]}}